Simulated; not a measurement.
{"formula": "Ce", "space_group": "P6_3/mmc", "property": "Bader charges", "method": {"name": "r²SCAN, with Bader's analysis of the density", "program": "our DFT code", "known_error": "In our tests on over 100 crystals, our DFT code's and VASP's mean charges of an element differed by 0.01 e in the median, and by about 0.3 e at most, in perchlorates, where our DFT code's match a calculation with all the electrons."}, "notes": ["Sites are numbered by element in the order of the structure's list, and are given only where an element's atoms differ by 0.05 e or more.", "A Bader charge is not an oxidation state: in a salt it's usually smaller, and in an alloy it also counts how the atoms share the space.", "Our own script averages the atoms' charges, and gives any maximum of the density on a bond between two like atoms of a non-metal or metalloid to those atoms.", "Electrons between the atoms, as in an electride, count as an atom's unless the density has a maximum there.", "The remaining notes are on the crystal's structure and ground state.", "A real form can lie above another if it is made at high pressure or temperature. DFT can also misrank two forms, as r²SCAN puts rutile above anatase, and hcp Co above bcc.", "r²SCAN leaves the 4f electron of trivalent Ce at the Fermi level, which can make an insulator a metal. A partly filled 4f shell has several states in r²SCAN, and a calculation can end in one that is up to 0.1 eV per atom above the lowest."], "caution": "The crystal's structure or ground state is in some doubt; see the notes after the results.", "values": {"mean_charges_e": {"Ce": 0.0}, "charges_of_unlike_sites_e": {"Ce1": -0.03, "Ce2": 0.03}, "mean_basin_volumes_Å3": {"Ce": 25.8}}, "structure": {"cell": {"a": 3.306, "c": 10.914}, "sites": [["Ce", "2a", 0, 0, 0], ["Ce", "2c", "1/3", "2/3", 0.25]], "relaxed_in": "r²SCAN", "starting_structure": "a calculated one from the Materials Project"}, "ground_state": {"method": "r²SCAN", "program": "our DFT code", "energy_above_hull_meV_per_atom": 70, "magnetic_order": "none"}, "notes_on_the_results": {"notes": ["The remaining notes are on the crystal's structure and ground state.", "Another structure of this formula, a measured one (COD 9010987) in space group Fm-3m, lies 68 meV per atom below the crystal."]}, "run_times": {"this_property": ["Our DFT code, r²SCAN single point with Bader charges (4 atoms, 2,400 k-points): 39 s on 4 vCPUs (AMD EPYC)."]}}